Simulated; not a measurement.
{"formula": "Au6ZnAl2", "space_group": "Fmmm", "property": "orbital make-up of the electronic states", "method": {"name": "r²SCAN, with Löwdin's projections of the states", "program": "our DFT code", "known_error": "In our tests on 61 crystals, our DFT code and VASP agreed within 0.05 eV on a centre and 1 point on a share nine times in ten, but another choice of orbitals often changes a share by 10 to 60% of itself, and typically moves a centre by 0.1 eV, or by 0.3 for an early metal's d and 0.7 for a metal's p."}, "notes": ["Our DFT code projects the states on free atoms' orbitals, made orthogonal by Löwdin's method, and our own script averages over energy, so counts and shares are approximate.", "A shell's centre is the mean energy of the middle 80% of its filled states, over all its element's atoms, and its marks are the means around their 10% and 90% points. Its count includes its share of the bonds, so a formally empty shell has one too.", "In our tests against measurement (in arXiv:1505.05245 and arXiv:2007.11150), r²SCAN put the d states of Zn and Cd 1.6 to 3.2 eV too high.", "Energies are from the Fermi level, and states are counted down to −12 eV, or −17 for Zn 3d and Al 3p. A shell may have gaps between its marks, so its centre is a mean and needn't be a level. Weight in a distant band can pull a mark far out, and the centre too.", "Densities of states are of both spins, and are converged to about 5%, except beside narrow peaks and in dips. Those at the Fermi level are averaged over about 0.1 eV, so beside a steep edge they take in its tail.", "These states are calculated without spin–orbit coupling, which would split Au 5d."], "caution": "Some of these results are doubtful; see the notes after them.", "values": {"filled_shells": {"Au 5d": {"electrons_per_atom": 9.7, "centre_eV": -5.18, "lower_mark_eV": -7.0, "upper_mark_eV": -3.4}, "Zn 3d": {"electrons_per_atom": 10.0, "centre_eV": -8.1, "lower_mark_eV": -8.4, "upper_mark_eV": -6.7}, "Al 3p": {"electrons_per_atom": 2.6, "centre_eV": -4.91, "lower_mark_eV": -8.7, "upper_mark_eV": -0.8}}, "states_at_the_fermi_level_per_eV_per_atom": 0.24, "mean_states_per_eV_per_atom_in_ranges_from_the_fermi_level": {"−1.5 to 0 eV": 0.27, "−0.3 to 0 eV": 0.26, "0 to 0.3 eV": 0.24, "0 to 1.5 eV": 0.27}, "shares_at_the_fermi_level_percent": {"Al 3p": 27, "Au 5d": 20, "the rest": 53}, "states_at_the_fermi_level_per_eV_per_atom_of_its_element": {"Au 5d": 0.073, "Zn 3d": 0.006, "Al 3p": 0.3}}, "structure": {"cell": {"a": 4.239, "b": 10.958, "c": 12.729}, "sites": [["Au", "8h", 0, 0.3452, 0], ["Au", "16m", 0, 0.1498, 0.1687], ["Zn", "4a", 0, 0, 0], ["Al", "8i", 0, 0, 0.3368]], "relaxed_in": "r²SCAN", "starting_structure": "a calculated one from the Alexandria database"}, "ground_state": {"method": "r²SCAN", "program": "our DFT code", "energy_above_hull_meV_per_atom": 27, "magnetic_order": "none"}, "notes_on_the_results": {"notes": ["Within 1.5 eV of the Fermi level the density of states, per eV and atom and averaged over about 0.1 eV, is highest (0.31) at the lower end of that range. Within 1.5 eV of the Fermi level it is lowest (0.23) at +0.50 eV.", "The rest of the states lies in shells that aren't named, such as most elements' outer s, or in no orbital, as between the atoms. At the Fermi level it is so large that the named shells are a poor description. Most metals' empty p shells aren't projected on, so their neighbours' counts and shares take in part of that weight.", "The remaining notes are on the crystal's structure and ground state.", "The crystal's relaxation began in space group P-1 with 9 atoms in the primitive cell, and ended within 0.03 Å of the higher symmetry of space group Fmmm.", "Started from a learned potential's guess instead, DFT relaxes the crystal into another form, with space group P-1 and 16.48 Å³ per atom, which is 14 meV per atom lower, and which the energy above the hull doesn't count."]}, "run_times": {"this_property": ["Our DFT code, r²SCAN single point with density of states (9 atoms, 420 k-points, 2,244-point k-mesh for the density of states): 68 s on 16 vCPUs (AMD EPYC)."]}}